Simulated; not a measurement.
{"title": "CH₃F breaking its C–F bond, on bare Ru(10-10)", "sort": "an etchant's dissociation", "process": "chemical etching, by neutral molecules or atoms in a vacuum, with no ions, light or solvent", "equation": "the surface + CH₃F(g) → CH₃ (on 2 Ru) + F (on 2 Ru)", "notation": "A star marks an atom that is bound to the rest of the solid, a dot a dangling bond, and (g) one molecule or atom in the gas.", "surface": "bare Ru(10-10).", "molecules": ["CH₃F, fluoromethane"], "series": [{"series": "A molecule breaks one of its bonds on a bare surface (the surface: bare Ru(10-10))", "what_changes": "the etchant", "here": "CH₃F"}, {"series": "A molecule breaks one of its bonds on a bare surface (the etchant: CH₃F)", "what_changes": "the surface and its site", "here": "bare Ru(10-10)"}], "method": {"slab": "The slab was cut from the bulk crystal, with 8 atomic layers. The lowest 4 are held at the bulk's places. For this record DFT relaxed all but the 32 held atoms of the slab's 64 (Ru₆₄), in a periodic cell of 10.79 by 10.07 Å at 122° (0.92 nm²) that is 25 Å high.", "dft": "Plane-wave PAW DFT, with a cutoff of 570 eV (around which the plane waves fade out), a 3×3 mesh of k-points centred on Γ, Gaussian smearing of 0.2 eV and a dipole correction. Each gas is one molecule in a box, at the same cutoff. Structures were converged on r²SCAN+rVV10's own forces, to 0.03 eV/Å unless a doubt says otherwise, by our optimiser, in which a learned potential only chooses the next point. Each energy is then a single point with a search for lower electronic states, magnetic ones included. The values in rev-vdW-DF2 and RPBE are such single points on r²SCAN+rVV10's structures, and not those methods' own minima or saddles. RPBE has no dispersion term, so can put a state that dispersion binds, as it does a large adsorbed molecule, far too high.", "search": "Paths were searched with the potential PET-MAD (PET-MAD-S 1.6, learned from r²SCAN without spin), with D3(BJ) added. From 6 choices of reacting atoms it relaxed 297 poses with the bonds half made, tried to climb from 62 of them to saddles, and drove the bonds from 30 other starts, and found 16 paths, repeats included. The choices were of these sorts: with only F drawn to Ru; with F drawn to Ru and C to Ru. 6 of the lowest paths were then tried in DFT. A path, or another reaction altogether, may exist. Beside those counts, a second search from 38 new starts, with another learned potential, offered DFT no further path.", "zero_point_terms": "They are harmonic, from the vibrations of 6 atoms at and around the reacting bonds, with all the others held.", "warnings": "The optimiser's points go through the program's interface for dynamics, which can warn of a trajectory's energy whenever the search jumps to an unrelated structure. A real change of electronic state at a given structure shows against its single point, and is then listed as a doubt."}, "known_errors": ["This sort of step hasn't been checked against measurements. Where 17 saddles from the same search were set against experiments, mostly for small molecules on silicon and metals, r²SCAN+rVV10's energy from the gas was off by 0.38 eV on average (70% of their mean size), and too low in 16. In a related check of 14 measured bonds of H, O, Cl and I atoms to metals, r²SCAN+rVV10 overbound by a mean 12% (28% in the four with a halogen), where RPBE erred by 5%.", "In a random 44 steps with a whole barrier, a harder search from another seed moved that by a mean 0.04 eV (3%), and lowered no highest saddle by over 0.05 eV, but in two it found only a barrier 0.3 or 0.5 eV (5 or 48%) higher. Of eight with a partial or stray path, it lowered one by 1.05 eV (75% of those barriers' mean). Of 11 with no barrier, it gave a saddle in one. ", "Energies are electronic ones, extrapolated to no smearing, with no zero-point, thermal or entropy terms and no spin–orbit coupling. They hold for this slab and coverage, and the slab's size wasn't varied for this case."], "doubts": ["Some of these results are doubtful; see the notes after them."], "reacting_bonds": {"mechanism_searched": "One C–F bond parts. The halves were drawn towards open atoms of the surface, but are free to end anywhere, or to part further.", "where_the_product's_search_began": "with only F drawn to Ru", "bonds_to_break": ["F69–C65"], "pairs_that_the_search_drew_together": ["Ru49–F69"]}, "outcome": "No path for this step was found, so the barrier is unknown. The search ended thus: “The search hadn't ended after 196 DFT calculations.” The product is the lowest that a separate search with the potential found, relaxed by DFT.", "values": [{"quantity": "barrier", "definition": "No path was found.", "eV": null}, {"quantity": "adsorption energy", "definition": "The energy of the adsorbed complex less that of the reactants apart. It's negative where the gas binds, before it reacts. Only places near the reacting sites were searched.", "eV": {"r²SCAN+rVV10": -0.51, "rev-vdW-DF2": -0.37, "RPBE": 0.08}, "agreement": "The slab's 2 methods with dispersion agree on the sign, and span 0.14 eV, or 27% of r²SCAN+rVV10's value. RPBE, without dispersion, has the opposite sign to r²SCAN+rVV10.", "zero_point_term_to_add_eV": {"r²SCAN+rVV10": 0.03}}, {"quantity": "reaction energy", "definition": "The energy of the surface after the step less that of the reactants apart. It's negative where the step releases energy.", "eV": {"r²SCAN+rVV10": -2.06, "rev-vdW-DF2": -1.83, "RPBE": -1.17}, "agreement": "The slab's 2 methods with dispersion agree on the sign, and span 0.23 eV, or 11% of r²SCAN+rVV10's value. RPBE, without dispersion, has the same sign as r²SCAN+rVV10.", "zero_point_term_to_add_eV": {"r²SCAN+rVV10": -0.09}}], "notes": ["In rev-vdW-DF2 the atoms' moments differ much from r²SCAN+rVV10's in the surface before the step, the adsorbed complex and the surface after the step.", "In RPBE the atoms' moments differ much from r²SCAN+rVV10's in the surface before the step, the adsorbed complex and the surface after the step."], "states": {"about": "All of these are r²SCAN+rVV10's, unless a key names another method. An atom's number is its place in the cell, and a bonded neighbour is any atom within about 1.3 times the sum of the covalent radii, which at a saddle can be a mere contact. Energies count from the surface before the step, with any arriving gas far away. Stiff vibrations are the harmonic ones above 1300 cm⁻¹, of the atoms around the reacting bonds alone. Atoms' moments are Hirshfeld's. Where a molecule has no bound empty level, its LUMO is a state of its box. A d band's centre is taken from 10 eV below the Fermi level to 5 eV above. The dipole is the whole cell's, and is positive where its positive end is on top.", "in_order": [{"state": "the surface before the step", "is": "a minimum", "bonded_neighbours_Å": {"Ru49": "10 Ru at 2.61 to 2.70"}, "bader_charges_e": {"Ru49": -0.03}, "moments_muB": {"cell": 0.0, "Ru49": 0.0}, "work_function_eV": 4.86, "d_band_centres_from_the_fermi_level_eV": {"Ru49": -1.85}, "cell's_moment_by_method_muB": {"r²SCAN+rVV10": 0.0, "rev-vdW-DF2": 0.0, "RPBE": 0.0}, "dipole_e_Å": 0.01}, {"state": "the arriving gas", "is": "a molecule of CH₃F", "lengths_Å": {"F69–C65": 1.39}, "stiff_vibrations_per_cm": [1481, 1491, 1491, 3025, 3110, 3112], "bonded_neighbours_Å": {"C65": "H67 1.09, H68 1.09, H66 1.09, F69 1.39", "F69": "C65 1.39"}, "bader_charges_e": {"C65": 0.62, "F69": -0.67}, "homo_lumo_gap_eV": {"r²SCAN+rVV10": 8.36}}, {"state": "the adsorbed complex", "is": "a minimum off the path, the lowest that was found with the gas whole, which may lie at another site", "energy_eV": -0.51, "lengths_Å": {"F69–C65": 1.42, "F69–Ru62": 2.34, "C65–Ru62": 3.3}, "stiff_vibrations_per_cm": [1459, 1466, 1474, 3032, 3134, 3154], "bonded_neighbours_Å": {"Ru62": "F69 2.34, 8 Ru at 2.61 to 2.71", "C65": "H68 1.09, H67 1.09, H66 1.09, F69 1.42", "F69": "C65 1.42, Ru62 2.34"}, "bader_charges_e": {"Ru62": 0.09, "C65": 0.52, "F69": -0.68, "sum over the atoms from the gas": -0.02}, "moments_muB": {"cell": 0.42, "Ru62": -0.53, "C65": 0.0, "F69": -0.01}, "work_function_eV": 4.17, "dipole_e_Å": 0.36, "other_bonds_since_the_reactants": "Ru62–F69 formed"}, {"state": "the surface after the step", "is": "a minimum", "energy_eV": -2.06, "lengths_Å": {"F69–C65": 4.06, "Ru49–F69": 3.17}, "stiff_vibrations_per_cm": [1434, 2544, 3024, 3105], "bonded_neighbours_Å": {"Ru49": "10 Ru at 2.60 to 2.69", "C65": "H67 1.09, H66 1.09, H68 1.14, Ru62 2.13, Ru64 2.36", "F69": "Ru63 2.12, Ru57 2.12"}, "bader_charges_e": {"Ru49": 0.05, "C65": -0.33, "F69": -0.67, "sum over the atoms from the gas": -0.93}, "moments_muB": {"cell": 0.01, "Ru49": -0.01, "C65": 0.0, "F69": 0.0}, "work_function_eV": 4.92, "cell's_moment_by_method_muB": {"r²SCAN+rVV10": 0.0, "rev-vdW-DF2": 0.0, "RPBE": 0.0}, "dipole_e_Å": -0.02, "other_bonds_since_the_reactants": "Ru57–F69, Ru62–C65, Ru63–F69, Ru64–C65 and Ru64–H68 formed"}]}, "structures": {"about": "Positions in Å of the reacting groups and the atoms that hold them, with the vacuum along +z. The minima and saddles are r²SCAN+rVV10's. The slab is periodic in its plane, so two bonded atoms may be printed a cell apart.", "the surface before the step": "Ru49 4.05 5.31 13.01; Ru57 5.39 7.44 13.69; Ru62 2.70 3.19 13.69; Ru63 2.70 7.44 13.69; Ru64 5.39 3.19 13.69", "the surface after the step": "Ru49 4.05 5.32 12.97; Ru57 5.37 7.45 13.74; Ru62 2.76 3.19 13.77; Ru63 2.72 7.44 13.74; Ru64 5.37 3.19 13.71; C65 3.90 3.31 15.56; H66 3.54 2.44 16.13; H67 3.64 4.25 16.05; H68 5.03 3.24 15.68; F69 4.04 7.36 15.39"}, "notes_on_the_results": {"doubts": ["In r²SCAN+rVV10 this slab is slightly lower with weak magnetic moments, which are probably an artefact of the functional.", "The program warned of the electronic state or energy of the adsorbed complex (unconfirmed state)."]}, "run_times": ["search for the step's paths with the learned potential PET-MAD and D3(BJ), 2 runs (69 atoms): 3,478 to 6,494 s each on 16 vCPUs (AMD EPYC).", "starts for a second search with the learned potential PET-MAD and D3(BJ), 2 runs (69 atoms): 220 to 302 s each on 8 vCPUs (AMD EPYC, Intel Xeon).", "searches for saddles and their ends with a learned potential, and not DFT, 2 runs (69 atoms): 131 to 146 s each on one shared H100.", "r²SCAN+rVV10 relaxation, with the learned potential PET-MAD choosing the steps, 9 runs (64 to 69 atoms): 124 to 2,411 s each on 16 vCPUs (AMD EPYC, AMD EPYC 9755, Intel Xeon, Intel Xeon 6975P-C, Intel Xeon Platinum 8488C).", "r²SCAN+rVV10 single point, with a search for lower electronic states, 9 runs (64 to 69 atoms): 1,875 to 5,927 s each on 16 vCPUs (AMD EPYC, AMD EPYC 9755, Intel Xeon, Intel Xeon 6975P-C, Intel Xeon Platinum 8375C).", "r²SCAN+rVV10 relaxation of a molecule in the DFT code, with the learned potential PET-MAD choosing the steps (5 atoms): 12 s on 8 vCPUs (AMD EPYC).", "r²SCAN+rVV10 single point of a molecule in the DFT code, with a search for lower electronic states (5 atoms): 22 s on 8 vCPUs (AMD EPYC).", "r²SCAN+rVV10 search for saddles and their ends in the DFT code, with the learned potential PET-MAD choosing the steps, 2 runs (69 atoms): 54,033 to 54,706 s each on 16 vCPUs (Intel Xeon, Intel Xeon 6975P-C).", "search for the lowest product with the learned potential PET-MAD and D3(BJ) (69 atoms): 221 s on 16 vCPUs (Intel Xeon).", "rev-vdW-DF2 single point of a molecule in the DFT code, with a search for lower electronic states (5 atoms): 15 s on 8 vCPUs (AMD EPYC).", "RPBE single point of a molecule in the DFT code, with a search for lower electronic states (5 atoms): 9 s on 8 vCPUs (AMD EPYC).", "rev-vdW-DF2 single point, with a search for lower electronic states, 4 runs (64 to 69 atoms): 298 to 796 s each on 16 vCPUs (AMD EPYC, AMD EPYC 9755, Intel Xeon).", "RPBE single point, with a search for lower electronic states, 4 runs (64 to 69 atoms): 363 to 1,052 s each on 16 vCPUs (AMD EPYC, AMD EPYC 9755, Intel Xeon).", "r²SCAN+rVV10 force constants by finite differences in the DFT code, 4 runs (64 to 69 atoms): 2,632 to 6,866 s each on 16 vCPUs (AMD EPYC, Intel Xeon, Intel Xeon 6975P-C).", "r²SCAN+rVV10 force constants by finite differences in the DFT code (5 atoms): 70 s on 8 vCPUs (AMD EPYC)."]}